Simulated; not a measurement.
{"formula": "Y8SiP3Se4", "space_group": "R-3m", "property": "plasma frequency and Fermi velocity", "method": {"name": "r²SCAN", "program": "The DFT code and BoltzTraP2 26.3.1", "known_error": "In our tests on 28 metals, its plasma frequencies missed the measured ones by 13% in the median and were mostly too high, most of all in the magnets Fe and FeSn, at 1.7 and 2.6 times the measured."}, "notes": ["BoltzTraP2 interpolated the bands from 417 irreducible k-points. The sums over the Fermi surface are at 300 K, without spin–orbit coupling. The plasma frequency is Drude's, unscreened. All electrons are taken to have one mean free path λ, which isn't calculated. Correlations that make electrons heavier are left out."], "structure": {"cell": {"a": 8.1, "c": 20.095}, "sites": [["Y", "6c", 0, 0, 0.257], ["Y", "18h", 0.1667, 0.8333, 0.5895], ["Si", "3a", 0, 0, 0], ["P", "9e", 0.5, 0, 0], ["Se", "3b", 0, 0, 0.5], ["Se", "9d", 0.5, 0, 0.5]], "relaxed_in": "r²SCAN", "starting_structure": "a calculated one from the Alexandria database"}, "values": {"plasma_frequency_eV": 4.25, "rms_fermi_velocity_1e5_m_per_s": 7.41, "resistivity_times_mean_free_path_1e-16_ohm_m2": 21.0, "lowest_plasma_frequency_eV": 3.75, "highest_plasma_frequency_eV": 4.48, "resistivity_times_mean_free_path_along_best_axis_1e-16_ohm_m2": 19.2, "resistivity_times_mean_free_path_along_worst_axis_1e-16_ohm_m2": 25.5}, "ground_state": {"method": "r²SCAN", "program": "dft", "energy_above_hull_meV_per_atom": 0, "magnetic_order": "none"}, "notes_on_the_results": {"notes": ["The plasma frequency is 4.48 eV in the ab plane and 3.75 along c, with a root mean square of 4.25. On their own k-mesh, these sums have 0.30 states per eV and atom at the Fermi level.", "The resistivity times λ is 19.2 × 10⁻¹⁶ Ω m² in the ab plane and 25.5 along c, with a harmonic mean of 21.0."]}, "run_times": {"this_property": ["r²SCAN single point with band energies, 7 runs (16 atoms, 5×5×5 k-mesh): from 11 s (bands at 32 k-points) to 33 s (bands at 320 k-points) on 16 vCPUs (AMD EPYC), summing to 2.8 min.", "BoltzTraP2, band interpolation and Boltzmann transport, 4 runs (16 atoms, 4 bands): from 4 s (32 irreducible k-points) to 4 s (417 irreducible k-points) on 4 vCPUs (Intel Xeon), summing to 16 s.", "Together these used 46 vCPU-minutes."]}}